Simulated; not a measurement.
{"formula": "Ru5Al4Ge", "space_group": "P4/mmm", "property": "Mössbauer parameters", "of": {"nucleus": "99Ru"}, "method": {"name": "r²SCAN", "program": "dft", "known_error": "In our tests its isomer shifts missed 11 measured ones by 0.06 mm/s on average, of a range of 1.9."}, "notes": ["The parameters are for atoms at rest. Velocities are for the γ ray of 89.4 keV. The coupling is eQVzz, for the excited level's tabulated quadrupole moment Q of +231 mb (Stone, IAEA, INDC(NDS)-0833, 2021). A site's number counts its element's sites in the structure's order.", "The isomer shift is against Ru metal, from the density at the nucleus by a straight line that is fitted to the measured shifts of 11 sites. Four of those are complex ions, which we calculated in salts of our own choice. We haven't compared this nucleus's calculated couplings with measured ones."], "values": {"sites": {"Ru1": {"isomer_shift_mm_per_s": -0.38, "quadrupole_coupling_mm_per_s": null}, "Ru2": {"isomer_shift_mm_per_s": -0.39, "quadrupole_coupling_mm_per_s": 0.04, "Vzz_1e21_V_per_m2": 0.51, "asymmetry": 0, "Vzz_axis": "along c"}, "Ru3": {"isomer_shift_mm_per_s": -0.52, "quadrupole_coupling_mm_per_s": -0.12, "Vzz_1e21_V_per_m2": -1.55, "asymmetry": 0, "Vzz_axis": "along c"}}, "mean_isomer_shift_mm_per_s": -0.44}, "structure": {"cell": {"a": 2.987, "c": 14.906}, "sites": [["Ru", "1a", 0, 0, 0], ["Ru", "2g", 0, 0, 0.1999], ["Ru", "2g", 0, 0, 0.4029], ["Al", "2h", 0.5, 0.5, 0.0995], ["Al", "2h", 0.5, 0.5, 0.2974], ["Ge", "1d", 0.5, 0.5, 0.5]], "relaxed_in": "r²SCAN", "starting_structure": "a calculated one from the Alexandria database"}, "ground_state": {"method": "r²SCAN", "program": "dft", "energy_above_hull_meV_per_atom": 21, "magnetic_order": "none"}, "notes_on_the_results": {"notes": ["At Ru1 the calculation gives a quadrupole coupling eQVzz of 0.00 mm/s, from Vzz = +0.050 along c and η = 0 (a coarser mesh of k-points changes it by 0.01 mm/s), with Vzz in 10²¹ V/m². The mesh changes the quadrupole coupling by more than its size, so it isn't given as a value.", "At Ru2, a coarser mesh of k-points changes the quadrupole coupling by 0.01 mm/s.", "At Ru3, a coarser mesh of k-points changes the quadrupole coupling by 0.01 mm/s.", "By Löwdin's projections, Ru1's d orbitals hold 7.60 electrons, and dxy + dx²−y² − (dxz + dyz)/2 − dz² is 0.00, with z along the axis of Vzz; Ru2's d orbitals hold 7.62 electrons, and dxy + dx²−y² − (dxz + dyz)/2 − dz² is −0.01, with z along the axis of Vzz; Ru3's d orbitals hold 7.58 electrons, and dxy + dx²−y² − (dxz + dyz)/2 − dz² is −0.02, with z along the axis of Vzz. These counts move charge from anions to cations, so they compare only between sites with like neighbours, and to about 0.03 electron. A positive imbalance makes Vzz more positive, but uneven p orbitals, which aren't counted, often outweigh it."]}, "run_times": {"this_property": ["r²SCAN single point with electric field gradients (10 atoms, 2,888 k-points): 14 s on 16 vCPUs (AMD EPYC).", "r²SCAN single point with electric field gradients (10 atoms, 1,350 k-points): 27 s on 4 vCPUs (AMD EPYC).", "r²SCAN single point (10 atoms, 676 k-points): 25 s on 4 vCPUs (AMD EPYC).", "Together these used 7.2 vCPU-minutes."]}}